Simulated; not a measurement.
{"formula": "Li4TmY3Te8", "space_group": "R-3m", "property": "band gap", "method": {"name": "HSE06, without phonons or spin–orbit coupling, but for the values that name the coupling", "program": "our DFT code", "known_error": "In our tests on six semiconductors with 4f electrons in the core, HSE06's gap was narrower than the measured one, mostly an edge of absorption, by 0.35 eV on average and by up to 0.6."}, "notes": ["Whether the gap is direct is left open, since the calculated cell is nearly 4 copies of a smaller one, whose bands it folds together.", "Real 4f levels can lie within the gap, and absorb light below it.", "The remaining notes are on the crystal's structure and ground state.", "Tm is calculated as trivalent, with its 4f electrons held in the core, so their moment and levels are left out. Its PAW file is pslibrary's, regenerated with an added f projector that was set by agreement with VASP.", "Tm's empty 4f level may really lie below the conduction band, and narrow the gap.", "The ground state's values with spin–orbit coupling are our DFT code's without it, plus the changes that VASP finds in r²SCAN, since our DFT code can't add it with our PAW files that hold 4f electrons in the core."], "caution": "The crystal's structure or ground state is in some doubt; see the notes after the results.", "structure": {"cell": {"a": 8.623, "c": 21.05}, "sites": [["Li", "3a", 0, 0, 0], ["Li", "9e", 0.5, 0, 0], ["Tm", "3b", 0, 0, 0.5], ["Y", "9d", 0.5, 0, 0.5], ["Te", "6c", 0, 0, 0.2519], ["Te", "18h", 0.1651, 0.8349, 0.5846]], "relaxed_in": "r²SCAN+rVV10", "starting_structure": "a calculated one from the Alexandria database"}, "values": {"band_gap_eV": 1.59, "gap_type": null, "least_direct_gap_eV": null, "band_gap_with_spin_orbit_eV": 1.3}, "ground_state": {"method": "r²SCAN+rVV10", "program": "our DFT code", "energy_above_hull_meV_per_atom": 1, "band_gap_eV": 1.26, "band_gap_with_spin_orbit_eV": 0.98, "magnetic_order_without_4f_moments": "none"}, "notes_on_the_results": {"notes": ["The gap with spin–orbit coupling is HSE06's, less the 0.29 eV that the coupling takes from the gap in VASP's r²SCAN on this structure. That is only an estimate, and may be too wide, since VASP's band edges weren't searched for. The coupling can't be added in our DFT code, since our PAW files with 4f electrons in the core are only scalar-relativistic.", "The remaining notes are on the crystal's structure and ground state.", "The ground state's band edges weren't searched for again with spin–orbit coupling, so its gap with that may be too wide."]}, "run_times": {"this_property": ["Our DFT code, HSE06 single point (16 atoms, 50 k-points): 1.8 min on 16 vCPUs (Intel Xeon)."]}}